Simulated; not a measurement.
{"formula": "CsAgBr2", "space_group": "Cmcm", "property": "Seebeck coefficient against doping and temperature", "of": {"carriers": "holes"}, "method": {"name": "Boltzmann equation at a constant relaxation time, on HSE06's bands with spin–orbit coupling, as our own script fitted them to its levels and r²SCAN's", "program": "The DFT code and BoltzTraP2 26.3.1", "known_error": "In our only tests with gaps over 1 eV in r²SCAN, on three oxides and TiCoSb, whose gaps reach 2.2 eV, it fell short of all 14 measured coefficients, typically by a third. Our checks add no k-points between the lines that a note describes, so a value can occasionally be off by several times what they show, above all where many bands cross near an edge, as in a supercell."}, "notes": ["Each mass is that of one parabolic band with as many holes and the same conductivity or Seebeck coefficient.", "While one sign of carrier conducts, the coefficient depends on how the relaxation time changes with energy, and not on its length. The second set of values has scattering in proportion to the density of states, which in doped crystals missed measurements by more, nearly always falling short, and sometimes had the wrong sign.", "The highest power factor is sought among the dopings of 10¹⁷ to 10²¹ per cm³ that give the coefficient the carriers' own sign, and leave the Fermi level within 0.5 eV of the gap.", "Doping only moves the Fermi level in the static crystal's bands, which is crude at 10²¹ per cm³. Phonon drag and polarons are left out, and whether the crystal can be so doped or so heated isn't calculated.", "The remaining notes are on the crystal's structure and ground state.", "r²SCAN+rVV10 puts Cu's and Ag's filled d levels too high, so such a compound's gap is typically 1 to 2 eV too narrow, and can close."], "caution": "Some of these results are doubtful; see the notes after them.", "values": {"net_doping_per_cm3": [1e+18, 1e+19, 1e+20, 1e+21], "seebeck_coefficient_microvolt_per_K": {"300 K": [660, 462, 263, 75], "600 K": [717, 519, 320, 125], "900 K": [750, 551, 352, 154]}, "seebeck_coefficient_with_scattering_by_density_of_states_microvolt_per_K": {"300 K": [648, 450, 254, 71], "600 K": [709, 511, 312, 117], "900 K": [740, 542, 343, 144]}, "seebeck_coefficient_by_axis_microvolt_per_K": {"a": {"300 K": [661, 463, 265, 78], "600 K": [719, 521, 322, 124], "900 K": [749, 550, 351, 151]}, "b": {"300 K": [623, 425, 230, null], "600 K": [null, null, null, null], "900 K": [null, null, null, null]}, "c": {"300 K": [661, 462, 263, 75], "600 K": [718, 519, 321, 125], "900 K": [750, 551, 353, 155]}}, "conductivity_over_relaxation_time_1e18_per_ohm_m_s": {"300 K": [0.026, 0.26, 2.6, 25], "600 K": [0.025, 0.25, 2.5, 25], "900 K": [0.024, 0.24, 2.4, 24]}, "conductivity_over_relaxation_time_by_axis_1e18_per_ohm_m_s": {"a": {"300 K": [0.0094, 0.094, 0.95, 9.7], "600 K": [0.0095, 0.095, 0.95, 9.4], "900 K": [0.0092, 0.092, 0.92, 8.9]}, "b": {"300 K": [0.0014, 0.014, 0.13, null], "600 K": [null, null, null, null], "900 K": [null, null, null, null]}, "c": {"300 K": [0.066, 0.66, 6.6, 66], "600 K": [0.065, 0.65, 6.5, 64], "900 K": [0.063, 0.63, 6.3, 61]}}, "fermi_level_below_the_valence_band_top_eV": {"300 K": [-0.14, -0.08, -0.01, 0.1], "600 K": [-0.32, -0.2, -0.08, 0.09], "900 K": [-0.52, -0.34, -0.15, 0.07]}, "conductivity_mass_in_electron_masses": {"300 K": [1.1, 1.1, 1.1, 1.1], "600 K": [1.1, 1.1, 1.1, 1.1], "900 K": [1.2, 1.2, 1.2, 1.2]}, "seebeck_mass_in_electron_masses": {"300 K": [3.6, 3.6, 3.5, 2.6], "600 K": [2.8, 2.8, 2.8, 2.4], "900 K": [2.4, 2.4, 2.4, 2.1]}, "highest_power_factor_over_relaxation_time_1e10_W_per_m_K2_s": {"300 K": 22, "600 K": 42, "900 K": 57}, "doping_at_that_power_factor_per_cm3": {"300 K": 3e+20, "600 K": 6e+20, "900 K": 8e+20}, "seebeck_coefficient_at_that_power_factor_microvolt_per_K": {"300 K": 168, "600 K": 172, "900 K": 177}, "gap_of_these_bands_eV": 3.29}, "structure": {"cell": {"a": 4.55, "b": 19.897, "c": 5.836}, "sites": [["Cs", "4c", 0, 0.0842, 0.25], ["Ag", "4c", 0, 0.2999, 0.25], ["Br", "4c", 0, 0.4324, 0.25], ["Br", "4c", 0, 0.7239, 0.25]], "relaxed_in": "r²SCAN+rVV10", "starting_structure": "a measured one from the Crystallography Open Database"}, "ground_state": {"method": "r²SCAN+rVV10", "program": "dft", "energy_above_hull_meV_per_atom": 0, "magnetic_order": "none"}, "notes_on_the_results": {"notes": ["The bands are r²SCAN's, corrected by a fit to HSE06's own levels at 42 k-points. Near the edges the fit misses a point that is left out of it by about 3 meV, on average.", "The bands have a gap of 3.29 eV, against a gap of 2.56 eV in r²SCAN with spin–orbit coupling.", "Within 0.3 eV of their top, the valence bands have maxima at a point near k = (0.45, 0, 0.5) (one valley) and at the zone-boundary point k = (0.5, 0.5, 0.5) (one valley, 0.01 eV lower). Here k is in the reciprocal axes of the conventional cell. Valleys with a barrier of under 15 meV between them count as one. Where two bands cross, the interpolation can make the crossing look like a valley.", "The sums count the calculated bands' states within 1.2 eV of the band edges, with BoltzTraP2's limit on the Fermi function's argument (fd._FD_XMAX) set to 60. For the second set, our script finds the mean squared velocity at each energy in bins of 0.005 meV, on up to eight randomly shifted k-meshes.", "BoltzTraP2 interpolated the bands from 564 k-points that symmetry leaves distinct, and misses further points near the edges by about 1 meV. The crystal's lattice planes lie up to 9.9 Å apart, so each k-point near a band edge was put on a line of 12 across the zone, at right angles to those planes. As a check, the sums were repeated with lines of half as many, and with a Fourier series that is smoother from one line to the next, each time with other random shifts. That changes the given tables of Seebeck coefficients and conductivities by 1% or less, with a coefficient's size taken as at least 86 μV/K and at most 500. The values along an axis are null wherever it conducts under 2% as well as the best, since the fit's errors of a few meV can exceed the bands' own dispersion along it.", "The values without an axis are for grains of all orientations side by side. It can conduct under 5% as well along b as it does at best, so the coefficient there is of little use."]}, "run_times": {"this_property": ["r²SCAN single point, 2 runs (8 atoms): 8 s (36 k-points) and 9 s (189 k-points) on 4 vCPUs (AMD EPYC).", "r²SCAN single point with band energies, 2 runs (8 atoms, 36 k-points): 9 s (bands at 11 k-points) and 15 s (bands at 73 k-points) on 4 vCPUs (AMD EPYC).", "r²SCAN+SOC single point with band energies, 5 runs (8 atoms, 36 k-points): from 6 s (bands at 12 k-points) to 31 s (bands at 142 k-points) on 16 vCPUs, summing to 91 s.", "r²SCAN+SOC single point with band energies (8 atoms, 36 k-points, bands at 8 k-points): 24 s on 4 vCPUs (Intel Xeon).", "Gaussian-process model of a hybrid's correction to the bands, 3 runs: 1 s each on 4 vCPUs (AMD EPYC), summing to 3 s.", "HSE06+SOC single point with band energies, 2 runs (8 atoms, 36 k-points, light settings): 80 s (bands at 12 k-points) and 86 s (bands at 18 k-points) on 16 vCPUs (AMD EPYC).", "r²SCAN+SOC single point with band energies, 2 runs (8 atoms, 36 k-points): 52 s (bands at 140 k-points) and 56 s (bands at 139 k-points) on 16 vCPUs (Intel Xeon).", "BoltzTraP2, band interpolation and Boltzmann transport, 3 runs (8 atoms, 8 bands): from 16 s to 20 s (both of those: 564 irreducible k-points) on 4 vCPUs (AMD EPYC), summing to 54 s.", "BoltzTraP2, band interpolation and search for valleys (8 atoms, 8 bands, 291 irreducible k-points): 4 s on 4 vCPUs (AMD EPYC).", "Together these used 1.8 vCPU-hours."]}}